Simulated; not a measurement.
{"formula": "Y3Rh4Zn4", "space_group": "Immm", "property": "optical response and colour of a metal", "method": {"name": "r²SCAN", "program": "dft", "known_error": "In our tests on 21 metals, its reflectance near 633 nm missed the measured one by 4 percentage points in the median, but by 19 to 28 in copper, TiN and AuAl₂, and in an earlier test by 38 in VN."}, "notes": ["The spectrum is that of independent particles, without local fields or spin–orbit coupling. The free electrons' damping isn't calculated, but taken as 0.1 eV. The transitions between bands are smeared by 0.1 eV, and their lifetimes, which would smooth peaks and dips, are left out.", "A reflectance is a flat surface's at normal incidence, and the colour is that of its mirror reflection in daylight. They and ε are means over polarisations. The film is free-standing and has that mean ε, and the sunlight is AM1.5G. The sphere is far smaller than the wavelength, and a value for a range is a mean over photon energy.", "The lowest plasmon is taken as the first energy at which ε₁ rises through zero with an ε₂ under 2, or under 5 if that zero is sharp. The strongest peak of energy loss can lie far higher. Over 8 eV ε₁ often grazes zero, so the plasmon can be many eV wide, and another zero could have counted. Its energy hasn't been tested against measurement."], "values": {"unscreened_plasma_energy_of_free_electrons_eV": 3.58, "least_unscreened_plasma_energy_over_polarisations_eV": 2.86, "polarisation_of_plasmon_and_onset": "along a", "lowest_plasmon_eV": 13.13, "interband_onset_eV": null, "reflectance_percent": {"450 nm": 62, "550 nm": 64, "633 nm": 63, "650 nm": 63}, "permittivity_at_633_nm": {"ε1": -6.7, "ε2": 29}, "interband_ε2": {"0.5 eV": 69, "0.75 eV": 54, "1 eV": 43, "1.25 eV": 38, "1.5 eV": 34, "2 eV": 28, "3 eV": 13, "5 eV": 5.1}, "plasmonic_quality_−ε1/ε2_at_633_nm": 0.23, "colour_CIELAB": {"L*": 84, "a*": 0, "b*": 1, "C*": 1}, "sunlight_absorbed_by_an_opaque_piece_percent": 36, "daylight_through_a_10_nm_film_percent": 18, "width_of_hyperbolic_range_eV": 0.0, "absorption_of_a_small_sphere_in_water_um2_per_um3": {"400 to 700 nm": 14, "700 to 1350 nm": 4.1}, "mean_interband_ε2_from_800_to_2500_nm": 46}, "structure": {"cell": {"a": 4.085, "b": 7.02, "c": 13.832}, "sites": [["Y", "2a", 0, 0, 0], ["Y", "4j", 0.5, 0, 0.374], ["Rh", "4h", 0, 0.1889, 0.5], ["Rh", "4i", 0, 0, 0.2214], ["Zn", "8l", 0, 0.3096, 0.328]], "relaxed_in": "r²SCAN", "starting_structure": "a calculated one from the Alexandria database"}, "ground_state": {"method": "r²SCAN", "program": "dft", "energy_above_hull_meV_per_atom": 50, "magnetic_order": "none"}, "notes_on_the_results": {"notes": ["The free electrons' plasma energy is 3.58 eV (4.3 along a, 3.5 along b and 2.9 along c). The plasmon is given for light polarised along a, where the crystal conducts best. That polarisation's ε₁ first rises through zero at 7.92 eV, but with an ε₂ of 3.4 that is too damped to count as a plasmon. With such a loss a zero counts only if its width is under a fifth of its energy, and this one's width is 4.44 eV. The lowest zero that is sharp, or has little loss, is the plasmon at 13.13 eV.", "For light polarised along a, the ε₂ of the transitions between bands is already over 1 at 0.3 eV, the lowest energy that is looked at, so no onset is given. A clear window, in which it stays under 1 just above the plasmon, is looked for only where the plasmon lies under 5 eV.", "At 633 nm, depending on the polarisation, it reflects 60% along a, 62% along b and 68% along c, a contrast of 8 points.", "The absorption of a small sphere of it in water has no strong, clear peak between 0.5 and 5 eV, but rises to 93 μm² per μm³ by 5 eV. The sphere's plasmon needs ε₁ near −3.5 and a small ε₂.", "From 0.42 eV to 1.39 eV, ε₁ is negative for one polarisation and positive for another, and that is the widest of several such stretches. But to count as hyperbolic it has to be larger in size than ε₂ in both, and no such range is 0.05 eV wide. Within that stretch it comes nearest at 0.72 eV, where ε is −4.9 + 51i along a, −24 + 66i along b and 14 + 59i along c."]}, "run_times": {"this_property": ["r²SCAN single point with independent-particle optics (11 atoms, 288 k-points, 144-point k-mesh for the optics, 171 bands, k·p interpolation between the k-points): 2.5 min on 4 vCPUs (AMD EPYC)."]}}